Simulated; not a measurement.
{"formula": "TaFe2Pd", "space_group": "P4/mmm", "property": "magnetocrystalline anisotropy and orbital moments", "method": {"name": "r²SCAN with spin–orbit coupling, in the projected form, by second variation, summed by tetrahedra, without the spins' canting", "program": "dft", "known_error": "On 20 ferromagnetic metals in our tests, given their measured structures and orders, it had the measured easy direction for 16 and the anisotropy constant within a factor of two for 10, but another order can reverse its sign. r²SCAN has no unique form for spins that can tilt. On 60 random magnets with small cells, in the DFT code but with smearing, older PAW data and coarser k-meshes, the spin–orbit part in its multicollinear form, which we trust less, differed from the projected form's by a median of 21%, and had the other sign for 6."}, "notes": ["The anisotropy field is 2K/M, the magnetic hardness is √(K/μ₀M²), and the bound on the energy product is for a coercivity as large as that field.", "With so heavy an element, second variation can be a third off a self-consistent result.", "The anisotropy is for 0 K, and includes the dipolar energy. We haven't tested the orbital moments against measurements.", "The remaining notes are on the crystal's structure and ground state.", "r²SCAN puts the magnetic metals Cr, Fe and Co too low in energy beside many of their compounds, so one that has been made can seem unstable, most of all where that element is among its competing phases.", "The magnetic orders were compared without spin–orbit coupling, which is strong on Ta, and can change which is lowest.", "r²SCAN can give a metal moments that are too large, or that the real one lacks, and can choose the wrong order."], "values": {"anisotropy_constant_MJ_per_m3": 6.65, "anisotropy_energy_meV_per_magnetic_atom": 1.1, "easy_axis": "c", "direction_is_clear_of_the_k_point_error": true, "anisotropy_field_T": 27, "magnetic_hardness_parameter": 4.7, "bound_on_the_energy_product_kJ_per_m3": 75, "spin_magnetisation_T": 0.62, "orbital_moments_μB": {"spins along c": {"Ta": -0.05, "Fe": 0.056, "Pd": 0.013}, "spins along a": {"Ta": -0.048, "Fe": 0.053, "Pd": 0.002}}}, "structure": {"cell": {"a": 3.834, "c": 3.716}, "sites": [["Ta", "1a", 0, 0, 0], ["Fe", "2e", 0, 0.5, 0.5], ["Pd", "1c", 0.5, 0.5, 0]], "relaxed_in": "r²SCAN", "starting_structure": "a calculated one from the Alexandria database"}, "ground_state": {"method": "r²SCAN", "program": "dft", "energy_above_hull_meV_per_atom": 176, "magnetic_order": "ferrimagnetic"}, "notes_on_the_results": {"notes": ["Spin–orbit coupling is added to the collinear state by second variation. In r²SCAN the spin moments within atomic spheres are Ta −0.71, Fe 2.16, Pd −0.09 μB. The magnetic atoms are taken to be those of Fe.", "The easy axis is c. Spins at right angles to it, along a, cost 1.13 meV per magnetic atom more, so K = 6.65 MJ/m³, to within about 0.09 from the k-points and how they are summed.", "In meV per magnetic atom, the energy along a less that along c is made of +1.19 from spin–orbit coupling in second variation with smearing, −0.02 from removing the smearing and −0.04 from the dipolar fields between the atoms (without a sample's shape). Half the change in each element's spin–orbit energy is Ta +0.64, Fe +0.12, Pd +0.35. That splits what two elements cause together equally between them, and would add up to the first part if second order were exact.", "Orbital moments are means over a site's atoms, projected on orthogonalised (Löwdin) atomic orbitals, in second variation, and positive where parallel to the atom's spin.", "The dipolar part is summed over the spin density of the run without spin–orbit coupling. It leaves out each atom's field on itself, taking an atom to be all the points that lie nearest to it.", "In its projected form, r²SCAN sees the spin density only along the direction that is being tested, so a tilt of the spins away from that direction has no exchange field. Symmetry lets the spins cant when they lie along some of these directions. The projected form leaves out the energy of that canting, which can exceed the whole anisotropy, and reverse its sign.", "The finest k-mesh has 5,488 points. The directions' energies are summed on it by tetrahedra, which have no smearing but converge more slowly with the k-mesh. The density, the spin and orbital moments and the elements' shares have a Gaussian smearing of 0.1 eV. The PAW data and the cutoff, of 561 eV, are the defaults of the DFT code."]}, "run_times": {"this_property": ["r²SCAN single point (4 atoms, 686 k-points, spin-polarised): 13 s on 4 vCPUs (Intel Xeon).", "NumPy and SciPy, dipolar sum over the spin density: 2 s on 4 vCPUs (Intel Xeon).", "r²SCAN single point with force-theorem magnetic anisotropy, continued from the converged state (4 atoms, 686 k-points, 5,488-point k-mesh for the non-self-consistent bands, spin-polarised): 1.8 min on 4 vCPUs (Intel Xeon).", "Together these used 8.1 vCPU-minutes."]}}